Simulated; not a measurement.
{"formula": "Rb3NaRu2O8", "space_group": "P-3m1", "property": "lattice thermal conductivity", "of": {"temperature_K": 600}, "method": {"name": "the phonons' Boltzmann equation by relaxation times, with three-phonon and isotope scattering but none by spins, and wave-like tunnelling between branches, on forces from r²SCAN", "program": "The DFT code and phono3py 4.13, with our own scripts for the force constants", "known_error": "In our tests near 300 K, some in PBEsol, crystals that were too anharmonic for this method or had imaginary modes came out at 0.3 to 4 times the measured value."}, "notes": ["The crystal is taken as perfectly ordered, and any mixing of its elements on one kind of site, as in a solid solution, would usually lower the conductivity, and greatly if their masses differ widely.", "An element's sites are numbered in the order in which the structure lists them.", "The remaining notes are on the crystal's structure and ground state.", "r²SCAN can choose the wrong magnetic order, or give one to a crystal that really has none."], "caution": "Some of these results are doubtful; see the notes after them.", "structure": {"cell": {"a": 6.053, "c": 7.913}, "sites": [["Rb", "1a", 0, 0, 0], ["Rb", "2d", "1/3", "2/3", 0.3469], ["Na", "1b", 0, 0, 0.5], ["Ru", "2d", "1/3", "2/3", 0.7821], ["O", "2d", "1/3", "2/3", 1.0025], ["O", "6i", 0.1771, 0.8229, 0.6935]], "relaxed_in": "r²SCAN", "starting_structure": "a calculated one from the Materials Project"}, "values": {"conductivity_W_per_m_K": null}, "ground_state": {"method": "r²SCAN", "program": "dft", "energy_above_hull_meV_per_atom": 1, "magnetic_order": "antiferromagnetic"}, "notes_on_the_results": {"notes": ["The conductivity isn't settled, since the fitted force constants give imaginary phonons, among them one of 8i cm⁻¹ at A (in the Brillouin zone of P-3m1), moving the atoms mostly perpendicular to c, with 53% of its kinetic energy on Rb (50% on Rb1) and 45% on O (23% on O1 and 23% on O2), which may be the fit's error or a real instability.", "With the imaginary modes simply left out, phono3py gives 0.50 W/(m K) at 600 K, as a mean over directions, with principal values from 0.42 to 0.66. That is by relaxation times and tunnelling, and without four-phonon scattering. It may be far off, and counts as no value. In our test in DFT, five real crystals with modes of up to 110i cm⁻¹ came out at 0.3 to 1.9 times their measured conductivities.", "The forces are those of the antiferromagnetic state that was calculated, at 0 K. Its spins then have less symmetry than the crystal, so the fit averages the force constants over their domains, and misses the harmonic forces by 1.6%. Heat that the spins carry is left out, and so is their scattering of phonons. That scattering would lower the lattice's part, above all where the spins are disordered. In our test at 300 K, MnF₂, MnO and MnTe, and NiO and Fe₂O₃ with a U, came out at 0.7 to 1.4 times their measured conductivities, but Cr₂O₃ at 3.4 times.", "Its harmonic spectrum, by frozen waves, leaves it unsettled whether any mode is imaginary. The lowest came out at 13i cm⁻¹ at A.", "The remaining notes are on the crystal's structure and ground state.", "Without a U, the gap in r²SCAN of a compound with moments on an open d shell can be several times too narrow.", "The ground state leaves out spin–orbit coupling, which is strong on Ru, and can change or remove the moments, and with them the order and any gap."]}, "run_times": {"this_property": ["Drawing of randomly displaced supercells: 2 s on 4 vCPUs (AMD EPYC).", "r²SCAN single point, 50 runs (spin-polarised): from 24 s (84 atoms, 2×2×2 k-mesh) to 2.5 min (140 atoms, 9 k-points) on 16 vCPUs (AMD EPYC), summing to 48 min.", "PBEsol+U single point, 2 runs (28 atoms, 18 k-points, spin-polarised): 16 to 19 s each on 4 vCPUs (AMD EPYC).", "PBEsol+U single point (28 atoms, 72 k-points, spin-polarised): 15 s on 16 vCPUs (AMD EPYC).", "PBEsol+U search for the lowest filling of the orbitals (28 atoms, 8 k-points, spin-polarised, light settings): 17 s on 4 vCPUs (AMD EPYC).", "PBEsol+U relaxation (28 atoms, 18 k-points, spin-polarised, 5 steps): 13 s on 16 vCPUs (AMD EPYC).", "PBEsol+U single point with band energies, 2 runs (28 atoms, 72 k-points, spin-polarised): 28 s (bands at 27 k-points) and 43 s (bands at 73 k-points) on 16 vCPUs (AMD EPYC).", "PBEsol+U DFPT permittivity and Born charges with their ground state (28 atoms, 48 k-points, further k-points of its own for the field's response, spin-polarised): 77 s on 16 vCPUs (AMD EPYC).", "phono3py, harmonic phonons, after a fit of force constants to given forces (14 atoms, 567 q-points): 32 s on 16 vCPUs (AMD EPYC).", "phono3py, phonon Boltzmann transport by relaxation times with three-phonon scattering, after a fit of force constants to given forces (14 atoms, 567 q-points): 2.5 min on 16 vCPUs (AMD EPYC).", "Together these used 14 vCPU-hours."]}}